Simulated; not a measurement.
{"formula": "Y2Ga3Sn", "space_group": "Pmm2", "property": "Mössbauer parameters", "of": {"nucleus": "119Sn"}, "method": {"name": "r²SCAN", "program": "dft", "known_error": "In our tests its isomer shifts missed 27 measured ones by 0.12 mm/s on average, and its splittings were typically a quarter off, and too large for tin(II)."}, "notes": ["The parameters are for atoms at rest. Velocities are for the γ ray of 23.87 keV. The splitting has the sign of eQVzz, for the excited level's tabulated quadrupole moment Q of −132 mb (Stone, IAEA, INDC(NDS)-0833, 2021).", "The isomer shift is against CaSnO₃ or SnO₂, from the density at the nucleus by a straight line that is fitted to the measured shifts of 27 sites. How well it ranks similar crystals hasn't been tested.", "Spin–orbit coupling is left out, which can move the gradients at and beside Sn. In our tests it moved some heavy elements' by next to nothing, and Bi's in Bi₂Se₃ by over half."], "values": {"sites": {"Sn": {"isomer_shift_mm_per_s": 1.62, "quadrupole_splitting_mm_per_s": 0.55, "Vzz_1e21_V_per_m2": -6.59, "asymmetry": 0.2, "Vzz_axis": "along a"}}}, "structure": {"cell": {"a": 4.15, "b": 4.286, "c": 7.471}, "sites": [["Y", "1a", 0, 0, 0], ["Y", "1b", 0, 0.5, 0.5195], ["Ga", "1c", 0.5, 0, 0.3633], ["Ga", "1c", 0.5, 0, 0.6833], ["Ga", "1d", 0.5, 0.5, 0.8291], ["Sn", "1d", 0.5, 0.5, 0.1745]], "relaxed_in": "r²SCAN", "starting_structure": "a guess, made by putting other elements into a structure that a learned potential had relaxed, and scaling its cell"}, "ground_state": {"method": "r²SCAN", "program": "dft", "energy_above_hull_meV_per_atom": 69, "magnetic_order": "none"}, "notes_on_the_results": {"notes": ["By Löwdin's projections, Sn's valence shell holds 1.13 s and 2.92 p electrons, of which the p orbital along the axis of Vzz holds 1.10 electrons, and the two across it 0.91 each on average. These counts move charge from anions to cations, so they compare only between sites with like neighbours, and to about 0.03 electron. In our tests an imbalance of under 0.2 electron followed the gradient poorly. In a few test crystals an s electron was worth about +3.6 mm/s of shift, and a p electron −0.4."]}, "run_times": {"this_property": ["r²SCAN single point with electric field gradients (6 atoms, 2,912 k-points): 28 s on 16 vCPUs (AMD EPYC).", "r²SCAN single point with electric field gradients (6 atoms, 1,320 k-points): 52 s on 4 vCPUs (AMD EPYC).", "r²SCAN single point (6 atoms, 720 k-points): 36 s on 4 vCPUs (AMD EPYC).", "Together these used 13 vCPU-minutes."]}}